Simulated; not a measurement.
{"material": "Tl", "space_group": "Im-3m (229)", "method": "Plane-wave PAW DFT in our DFT code, on a perfect, fully ordered crystal, which may really be disordered, or stable only at another pressure or temperature. The main method, r²SCAN, relaxed it at 0 K within its space group, and searched its primitive cell for a lower electronic or magnetic state. Its Fermi surface is in r²SCAN, PBEsol, LAK (the meta-GGA of Lebeda, Aschebrock and Kümmel), HSE06 and r²SCAN with spin–orbit coupling, all from that structure and any moments, with no further search. Spin–orbit coupling is left out unless it's named. The interpolated bands were cut into sheets at a row of energies, for a thermal mean at 295 K, and Chambers's formula was summed over the electrons' semiclassical orbits on them, without magnetic breakdown. Except in any section on phonons, the scattering isn't calculated. Every state is assumed to have either the same mean free path λ or the same relaxation time, whose size then cancels from the weak-field Hall coefficient.", "definitions": "The Hall tensor R is that of E = (R B) × J, and is negative for electrons. Its mean is a third of its trace. The Hall density is 1/|eR|, from that mean, and counts the carriers only for a single round pocket. ρλ is the resistivity times an equal path, and its mean is that of the mean conductivity. The Hall mobility is the size of the mean R over the mean resistivity, so in an anisotropic metal it mixes directions. It's left out where the anisotropy is extreme, or puts it above the mobility for every choice of axes. The ballistic conductance is per area of the named plane. x lies along a, y in the plane of a and b, and z at right angles to both.", "tests": "Our tests, as shares of a Hall tensor's largest component (or of 0.5e-10 m³/C, if that is more), for assumed scattering: in the main method, finer meshes and sheets moved about 4,000 metals' tensors at 0 K by a median 0.3%, about one in 100 by over 10%, and the worst by 56%. Our own sum over the triangles stands in for the orbits where the usual sheets failed, where ρλ differs over tenfold between directions, or where the tensors at 0 and 295 K lie very far apart. In PBEsol, VASP with BoltzTraP2 repeated 131 cells of up to 8 atoms within a median 2.5% for equal paths and 5% for equal times, though a tenth were over about 20% off, and the worst 73%. The finer settings moved the mean transverse magnetoresistance at 100 T nm by a median 0.3% of itself and up to 20%, where it's over 0.001%. HSE06's k-mesh is twice as coarse as the others', and neither it nor the phonons' meshes were tested.", "lab_check": "Our Hall coefficients missed their lab check, which was fixed beforehand for equal paths. In 16 nonmagnetic elements at room temperature, the main method's differed from the measured ones by a median 59%, and had the wrong sign in 5 of the 14 that aren't near zero. For equal times they differed by 41%, with one of those signs wrong and another value near zero, and with the phonons' own scattering by 24% (in 15), with none wrong. Most of the measurements were taken at second hand, and one doubtful one was left out.", "series": ["Elemental metals: Hall coefficients"], "doubts": ["Some of these results are doubtful; see the notes after them."], "with_the_phonons'_scattering": {"method": "The linearised Boltzmann equation was solved at 295 K, at each functional's own 0 K lattice and without spin–orbit coupling, with harmonic phonons and their couplings from density-functional perturbation theory. It leaves out thermal expansion, anharmonicity, defects and all other scattering. The mean free path is ρλ over the resistivity, averaged over three axes.", "no_result": {"r²SCAN": "Its harmonic phonons have imaginary modes, of up to 1.3i meV, beside which the scattering has no converged value.", "PBEsol": "Its harmonic phonons have imaginary modes, of up to 1.2i meV, beside which the scattering has no converged value.", "RPBE": "Its harmonic phonons have imaginary modes, of up to 1.4i meV, beside which the scattering has no converged value."}}, "Hall_coefficient_at_295_K_for_assumed_scattering_1e-10_m3_C": {"r²SCAN": {"equal_mean_free_paths": -0.369, "equal_relaxation_times": -0.606}, "PBEsol": {"equal_mean_free_paths": -0.441, "equal_relaxation_times": -0.649}, "LAK": {"equal_mean_free_paths": -0.231, "equal_relaxation_times": -0.539}, "HSE06": {"equal_mean_free_paths": -0.567, "equal_relaxation_times": -0.715}, "r²SCAN with spin–orbit coupling": {"equal_mean_free_paths": 0.859, "equal_relaxation_times": 0.151}}, "its_mean_for_equal_paths": {"sign": "The methods disagree on its sign.", "range_across_methods_1e-10_m3_C": 1.43, "as_percent_of_their_mean_size": 290.0}, "from_that_mean": {"r²SCAN": {"sign": "as of electrons", "Hall_density_1e22_per_cm3": 16.9, "Hall_density_per_atom": 5.08, "Hall_mobility_for_each_nm_of_path_cm2_V_s": 0.383}, "PBEsol": {"sign": "as of electrons", "Hall_density_1e22_per_cm3": 14.1, "Hall_density_per_atom": 4.25, "Hall_mobility_for_each_nm_of_path_cm2_V_s": 0.46}, "LAK": {"sign": "as of electrons", "Hall_density_1e22_per_cm3": 27.0, "Hall_density_per_atom": 8.12, "Hall_mobility_for_each_nm_of_path_cm2_V_s": 0.237}, "HSE06": {"sign": "as of electrons", "Hall_density_1e22_per_cm3": 11.0, "Hall_density_per_atom": 3.31, "Hall_mobility_for_each_nm_of_path_cm2_V_s": 0.598}, "r²SCAN with spin–orbit coupling": {"sign": "as of holes", "Hall_density_1e22_per_cm3": 7.27, "Hall_density_per_atom": 2.19, "Hall_mobility_for_each_nm_of_path_cm2_V_s": 0.818}}, "by_band_in_r²SCAN_for_equal_paths": {"about": "The bands near the Fermi level, upwards in energy, but for those with next to no part. Two that a screw axis sticks together on a face of the zone count as one.", "bands": [{"percent_of_the_conductivity": 94.4, "part_of_the_mean_Hall_coefficient_1e-10_m3_C": 0.951}, {"percent_of_the_conductivity": 5.6, "part_of_the_mean_Hall_coefficient_1e-10_m3_C": -1.32}]}, "magnetoresistance": {"about": "The rise of the resistivity in a field, in % and to no finer than 0.001, for equal paths. It depends only on the field times the path. A mean is over fields and currents along x, y and z. These values have no lab check.", "transverse_mean": {"r²SCAN": {"100 T nm": 0.83, "1000 T nm": 20.0}, "PBEsol": {"100 T nm": 0.81, "1000 T nm": 21.0}, "LAK": {"100 T nm": 0.84, "1000 T nm": 19.0}, "HSE06": {"100 T nm": 0.79, "1000 T nm": 21.0}, "r²SCAN with spin–orbit coupling": {"100 T nm": 0.26, "1000 T nm": 12.0}}, "longitudinal_mean": {"r²SCAN": {"100 T nm": 0.68, "1000 T nm": 10.0}, "PBEsol": {"100 T nm": 0.66, "1000 T nm": 11.0}, "LAK": {"100 T nm": 0.71, "1000 T nm": 10.0}, "HSE06": {"100 T nm": 0.62, "1000 T nm": 11.0}, "r²SCAN with spin–orbit coupling": {"100 T nm": 0.09, "1000 T nm": 3.9}}}, "Fermi_surface": {"r²SCAN": {"rho_lambda_1e-16_ohm_m2": 9.63, "mean_speed_1e5_m_s": 13.8, "ballistic_conductance_1e15_S_m2": {"(001)": 0.745, "(110)": 0.791, "(111)": 0.752}}, "PBEsol": {"rho_lambda_1e-16_ohm_m2": 9.59, "mean_speed_1e5_m_s": 13.4, "ballistic_conductance_1e15_S_m2": {"(001)": 0.748, "(110)": 0.795, "(111)": 0.755}}, "LAK": {"rho_lambda_1e-16_ohm_m2": 9.74, "mean_speed_1e5_m_s": 13.5, "ballistic_conductance_1e15_S_m2": {"(001)": 0.735, "(110)": 0.782, "(111)": 0.743}}, "HSE06": {"rho_lambda_1e-16_ohm_m2": 9.49, "mean_speed_1e5_m_s": 15.2, "ballistic_conductance_1e15_S_m2": {"(001)": 0.757, "(110)": 0.804, "(111)": 0.762}}, "r²SCAN with spin–orbit coupling": {"rho_lambda_1e-16_ohm_m2": 10.5, "mean_speed_1e5_m_s": 13.3, "ballistic_conductance_1e15_S_m2": {"(001)": 0.68, "(110)": 0.728, "(111)": 0.686}}}, "at_0_K": {"Hall_coefficient_1e-10_m3_C": {"r²SCAN": {"equal_mean_free_paths": -0.374, "equal_relaxation_times": -0.606}}, "largest_change_of_a_component_with_finer_meshes_and_sheets_in_r²SCAN": {"equal_mean_free_paths": {"1e-10_m3_C": 0.0, "percent_of_the_largest_component": 0.1}, "equal_relaxation_times": {"1e-10_m3_C": 0.0, "percent_of_the_largest_component": 0.0}}}, "copper_calculated_likewise": {"Hall_coefficient_at_295_K_1e-10_m3_C": {"with_the_phonons'_scattering": {"r²SCAN": -0.399, "PBEsol": -0.389, "RPBE": -0.477}, "equal_mean_free_paths": {"r²SCAN": -0.357, "PBEsol": -0.358, "LAK": -0.35, "HSE06": -0.375}, "equal_relaxation_times": {"r²SCAN": -0.452, "PBEsol": -0.453, "LAK": -0.444, "HSE06": -0.472}}, "transverse_magnetoresistance_at_100_T_nm_percent": {"r²SCAN": 0.027, "PBEsol": 0.027, "LAK": 0.027, "HSE06": 0.028}}, "structure_in_r²SCAN": {"conventional_cell": {"lengths_A": [3.9174, 3.9174, 3.9174], "angles_deg": [90.0, 90.0, 90.0]}, "primitive_vectors_A": [[-1.9587, 1.9587, 1.9587], [1.9587, -1.9587, 1.9587], [1.9587, 1.9587, -1.9587]], "fractional_sites": [["Tl", 0.0, 0.0, 0.0]]}, "notes_on_the_results": {"doubts": ["Its lattice has imaginary harmonic phonons at 295 K in r²SCAN, PBEsol and RPBE, of up to 1.4i meV. Whether the real crystal keeps this structure wasn't calculated. In r²SCAN, PBEsol and RPBE the program warned that its phonons hadn't converged with their meshes.", "In r²SCAN its bands' parts of the mean Hall coefficient for equal paths nearly cancel, so unequal scattering could change even its sign."]}, "run_times": ["r²SCAN relaxation of the crystal, with a search for lower electronic states, in our DFT code (1 atoms): 8 s on 32 vCPUs (AMD EPYC).", "r²SCAN Fermi sheets at 295 K, with their orbits in a magnetic field, in our DFT code (1 atoms): 220 s on 16 vCPUs (AMD EPYC).", "r²SCAN Fermi sheets at 0 K, with their orbits in a magnetic field, in our DFT code, 2 runs (1 atoms): 26 to 37 s each on 16 vCPUs (AMD EPYC, Intel Xeon).", "PBEsol Fermi sheets at 295 K, with their orbits in a magnetic field, in our DFT code (1 atoms): 183 s on 16 vCPUs (Intel Xeon).", "LAK Fermi sheets at 295 K, with their orbits in a magnetic field, in our DFT code (1 atoms): 170 s on 16 vCPUs (Intel Xeon).", "HSE06 Fermi sheets at 295 K, with their orbits in a magnetic field, in our DFT code (1 atoms): 222 s on 16 vCPUs (Intel Xeon).", "r²SCAN with spin–orbit coupling Fermi sheets at 295 K, with their orbits in a magnetic field, in our DFT code (1 atoms): 65 s on 16 vCPUs (Intel Xeon).", "r²SCAN phonons and their Hall coefficient, in our DFT code (1 atoms): 141 s on 32 vCPUs (AMD EPYC).", "PBEsol relaxation of the crystal, with a search for lower electronic states, in our DFT code (1 atoms): 8 s on 32 vCPUs (AMD EPYC).", "PBEsol phonons and their Hall coefficient, in our DFT code (1 atoms): 1,260 s on 32 vCPUs (Intel Xeon).", "RPBE relaxation of the crystal, with a search for lower electronic states, in our DFT code (1 atoms): 10 s on 32 vCPUs (AMD EPYC).", "RPBE phonons and their Hall coefficient, in our DFT code (1 atoms): 130 s on 32 vCPUs (AMD EPYC)."]}